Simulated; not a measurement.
{"formula": "TlErS2", "space_group": "R-3m", "property": "electric field gradients and quadrupole couplings", "method": {"name": "r²SCAN+rVV10", "program": "our DFT code", "known_error": "In our tests on 74 crystals, 83 quadrupole couplings of various elements lay typically 10% from the measured ones, and within 25% four times in five, though small ones can be far off."}, "notes": ["The gradients are for atoms at rest. Vzz is the tensor's principal value of largest size. A coupling is the size of eQVzz/h, for the isotope's tabulated quadrupole moment Q (Stone, IAEA, INDC(NDS)-0833, 2021).", "Spin–orbit coupling is left out, which can move the gradients at and beside Tl. In our tests it moved some heavy elements' by next to nothing, and Bi's in Bi₂Se₃ by over half.", "We haven't compared a gradient at Tl with measurement, so the known error doesn't cover it.", "Any hyperfine field from the 4f moments of Er is left out.", "The remaining notes are on the crystal's structure and ground state.", "Er is calculated as trivalent, with its 4f electrons held in the core, so their moment and levels are left out. Its PAW file is pslibrary's, regenerated with an added f projector that was set by agreement with VASP.", "The gap in r²SCAN+rVV10 is typically 20 to 30% too narrow, by our tests.", "With spin–orbit coupling a gap in r²SCAN+rVV10 is usually too narrow, so it needn't be nearer the real one than the gap without.", "The ground state's values with spin–orbit coupling are our DFT code's without it, plus the changes that VASP finds in r²SCAN, since our DFT code can't add it with our PAW files that hold 4f electrons in the core."], "caution": "The crystal's structure or ground state is in some doubt; see the notes after the results.", "values": {"sites": {"Tl": {"Vzz_1e21_V_per_m2": -8.06, "asymmetry": 0.0}, "Er": {"Vzz_1e21_V_per_m2": null}, "S": {"Vzz_1e21_V_per_m2": 1.15, "asymmetry": 0.0, "Vzz_axis": "along c", "isotope": "33S", "quadrupole_coupling_size_MHz": 1.93, "highest_NQR_line_MHz": 0.963}}}, "structure": {"cell": {"a": 3.945, "c": 22.391}, "sites": [["Tl", "3a", 0, 0, 0], ["Er", "3b", 0, 0, 0.5], ["S", "6c", 0, 0, 0.2326]], "relaxed_in": "r²SCAN+rVV10", "starting_structure": "a measured one from the Crystallography Open Database"}, "ground_state": {"method": "r²SCAN+rVV10", "program": "our DFT code", "energy_above_hull_meV_per_atom": 0, "magnetic_order_without_4f_moments": "none"}, "notes_on_the_results": {"notes": ["In 10²¹ V/m², Vzz comes out as +3.24 (asymmetry 0.00) at Er. That isn't given as a value, since the 4f electrons are frozen as a round shell, which leaves out their own gradient.", "By Löwdin's projections, S's p orbital along the axis of Vzz holds 1.56 electrons, and the two across it 1.60 each on average. These counts move charge from anions to cations, so they compare only between sites with like neighbours, and to about 0.03 electron. In our tests an imbalance of under 0.2 electron followed the gradient poorly.", "The remaining notes are on the crystal's structure and ground state.", "The ground state's band edges weren't searched for again with spin–orbit coupling, so its gap with that may be too wide."]}, "run_times": {"this_property": ["Our DFT code, r²SCAN+rVV10 single point with electric field gradients (4 atoms, 400 k-points): 8 s on 4 vCPUs (AMD EPYC).", "Our DFT code, r²SCAN+rVV10 single point (4 atoms, 400 k-points): 8 s on 4 vCPUs (AMD EPYC).", "Together these used 64 vCPU-seconds."]}}